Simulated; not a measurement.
{"formula": "Ni3RhPt2", "space_group": "P4/mmm", "property": "Bader charges", "method": {"name": "r²SCAN, with Bader's analysis of the density", "program": "our DFT code", "known_error": "In our tests on over 100 crystals, our DFT code's and VASP's mean charges of an element differed by 0.01 e in the median, and by about 0.3 e at most, in perchlorates, where our DFT code's match a calculation with all the electrons."}, "notes": ["Sites are numbered by element in the order of the structure's list, and are given only where an element's atoms differ by 0.05 e or more.", "A Bader charge is not an oxidation state: in a salt it's usually smaller, and in an alloy it also counts how the atoms share the space.", "Our own script averages the atoms' charges, and gives any maximum of the density on a bond between two like atoms of a non-metal or metalloid to those atoms.", "Electrons between the atoms, as in an electride, count as an atom's unless the density has a maximum there.", "The values leave out spin–orbit coupling.", "The remaining notes are on the crystal's structure and ground state.", "The magnetic orders were compared without spin–orbit coupling, which is strong on Rh, and can change which is lowest.", "r²SCAN can give a metal moments that are too large, or that the real one lacks, and can choose the wrong order."], "values": {"mean_charges_e": {"Ni": 0.35, "Rh": -0.2, "Pt": -0.43}, "charges_of_unlike_sites_e": {"Ni1": 0.45, "Ni2": 0.3}, "mean_basin_volumes_Å3": {"Ni": 10.1, "Rh": 14.7, "Pt": 16.2}}, "structure": {"cell": {"a": 2.682, "c": 10.769}, "sites": [["Ni", "1a", 0, 0, 0], ["Ni", "2g", 0, 0, 0.3375], ["Rh", "1d", 0.5, 0.5, 0.5], ["Pt", "2h", 0.5, 0.5, 0.1669]], "relaxed_in": "r²SCAN", "starting_structure": "a calculated one from the Alexandria database"}, "ground_state": {"method": "r²SCAN", "program": "our DFT code", "energy_above_hull_meV_per_atom": 21, "magnetic_order": "ferromagnetic"}, "run_times": {"this_property": ["Our DFT code, r²SCAN single point with Bader charges (6 atoms, 1,176 k-points, spin-polarised): 64 s on 4 vCPUs (AMD EPYC)."]}}